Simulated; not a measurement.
{"formula": "KTlUI6", "space_group": "P-31c", "property": "relaxed structure and formation energy", "method": {"name": "r²SCAN+U (U = 1 eV on uranium)", "program": "dft", "known_error": "On oxides and halides of Ce and uranium in our tests, it missed measured formation enthalpies by 0.04 eV per atom on average."}, "notes": ["A learned potential took the relaxation's first steps, and DFT finished it. No distortion of lower symmetry was looked for, except any that an order of spins or orbitals brings, so the crystal may be unstable against one.", "The values with spin–orbit coupling rest on a further run, with no atom moved and the spins started along c. All the others leave it out.", "The hull is built from a list of measured and predicted phases of these elements, in the same method. Most of those were relaxed by a learned potential and then loosely by DFT, which in a few left the potential's cell as it was.", "The energies of the metals with a U, and of O₂, F₂ and Cl₂, each have a shift that is fitted to measured formation enthalpies.", "The formation energy is relative to bcc K, hcp Tl, uranium's fitted energy and solid I₂.", "Our list of phases has no other structure of this formula, so none was compared.", "The moments on uranium are the spins alone, without the orbital moment, which opposes the spin and is usually as large or larger. The real moments on uranium, and their order, may be quite different, or they may vanish.", "Uranium has no stable isotope, so this crystal is radioactive.", "The formation energy isn't corrected for spin–orbit coupling.", "In our tests on UO₂, CeO₂ and CeF₃, the gap in r²SCAN+U was about 1 to 3 eV too narrow (against the measured gaps in Chen and Kaltsoyannis, J. Phys. Chem. C 126, 11426, 2022; Lukens et al., Chemical Science, 2023; and Itoh et al., Journal of Luminescence, 2009).", "r²SCAN+U can choose the wrong magnetic order, or give one to a crystal that really has none."], "caution": "Some of these results are doubtful; see the notes after them.", "values": {"formation_energy_eV_per_atom": -1.161, "energy_above_hull_meV_per_atom": 30, "band_gap_eV": 1.26, "gap_is_direct": true, "least_direct_gap_eV": 1.26, "density_g_per_cm3": 4.61, "volume_Å3_per_atom": 49.75, "magnetic_order": "ferromagnetic", "kind_of_order_is_decided_in_this_method": false, "net_moment_μB_per_formula_unit": 2.0, "band_gap_with_spin_orbit_eV": 1.17, "dimensions_of_bonding": 3, "is_polar": false, "nearest_neighbours_Å": {"U–I": 3.03, "Tl–I": 3.48, "K–I": 3.56}, "neighbours": {"K": "6 I at 3.56 Å [KI₆ octahedron, angles 84 to 96°]", "Tl": "6 I at 3.48 Å [TlI₆ octahedron, angles 76 to 97°]", "U": "6 I at 3.03 Å [UI₆ octahedron]", "I": "1 U at 3.03 Å, 1 Tl at 3.48 Å and 1 K at 3.56 Å"}, "lowest_mixture_of_other_formulas": [{"formula": "K2UI6", "space_group": "P2_1/c", "share_of_atoms": 0.5, "formation_energy_eV_per_atom": -1.404, "structure_is_from": "Alexandria"}, {"formula": "Tl2UI6", "space_group": "P2_1/c", "share_of_atoms": 0.5, "formation_energy_eV_per_atom": -0.979, "structure_is_from": "Alexandria"}], "energy_above_that_mixture_meV_per_atom": 30}, "structure": {"cell": {"a": 8.489, "c": 14.351}, "sites": [["K", "2b", 0, 0, 0], ["Tl", "2c", "1/3", "2/3", 0.25], ["U", "2d", "2/3", "1/3", 0.25], ["I", "12i", 0.0407, 0.3781, 0.6276]], "relaxed_in": "r²SCAN+U (U = 1 eV on uranium)", "before_relaxation": {"source": "a calculated one from the Alexandria database", "space_group": "P-31c", "cell": {"a": 8.537, "c": 14.648}, "sites": [["K", "2b", 0, 0, 0], ["Tl", "2c", "1/3", "2/3", 0.25], ["U", "2d", "2/3", "1/3", 0.25], ["I", "12i", 0.043, 0.3813, 0.6298]]}}, "notes_on_the_results": {"notes": ["Through its 6 I, Tl shares edges with 3 U. Through its 6 I, U shares edges with 3 Tl. That count leaves out K.", "The magnetic order is undecided, since the lowest states are too close to rank with confidence. The spins lie 8.5 Å or more apart and hardly couple, so they would be paramagnetic at all but the lowest temperatures.", "An order of the f orbitals strains the crystal by up to 0.3% and shifts atoms by up to 0.06 Å, which is averaged out in the structure that is given. Before that averaging, U has 6 I (4 at 3.02 and 2 at 3.05 Å).", "Occupations of the f shells' natural orbitals, out of 1 for each spin, with U = 1 eV on uranium: U, majority 1.00 × 2, 0.16 × 2, 0.09, 0.07, 0.00 and minority 0.09 × 3, 0.03, 0.02 × 2, 0.00. These 5f orbitals are found without spin–orbit coupling, which would mix them, so the real states are combinations of them.", "The electrons with a U may settle in several states, and this is the lowest that a search found in this cell. The orbitals with a U have less symmetry than the starting structure, and the atoms were free to follow.", "The band gap is direct, at a point near k = (0.15, 0.15, 0.03). Both edges of the gap belong to the majority spin. The conduction bands are as low at M, to within 0.01 eV. Here k is in the reciprocal axes of the conventional cell."]}, "run_times": {"relaxation_and_ground_state": ["The learned potential PET-OMat, first guess at the structure, which DFT may not use (18 atoms): 7 s on 4 vCPUs (Intel Xeon).", "r²SCAN+U single point, 11 runs (18 atoms): from 23 s (8 k-points, light settings) to 2.3 min (12 k-points, spin-polarised) on 4 vCPUs (AMD EPYC), summing to 10 min.", "r²SCAN+U single point, 9 runs (spin-polarised, light settings): from 19 s (18 atoms, 18 k-points) to 2.6 min (36 atoms, 6 k-points) on 16 vCPUs, summing to 7.8 min.", "r²SCAN+U search for the lowest filling of the orbitals, 3 runs (18 atoms, spin-polarised, light settings): from 21 s (3 k-points) to 3.0 min (4 k-points) on 4 vCPUs (AMD EPYC), summing to 3.9 min.", "r²SCAN+U relaxation, 5 runs (18 atoms, spin-polarised): from 92 s (12 k-points, 3 steps) to 5.6 min (12 k-points, 9 steps) on 16 vCPUs, summing to 18 min.", "r²SCAN+U single point with band energies, 4 runs (18 atoms, spin-polarised): from 58 s (8 k-points, bands at 17 k-points) to 3.5 min (48 k-points, bands at 41 k-points) on 16 vCPUs, summing to 7.3 min.", "r²SCAN+U+SOC single point with band energies (18 atoms, 8 k-points, bands at 17 k-points): 13 min on 16 vCPUs (Intel Xeon).", "Together these used 13 vCPU-hours."]}}